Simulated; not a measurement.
{"formula": "K2IrOs3O12", "space_group": "C2", "property": "electric field gradients and quadrupole couplings", "method": {"name": "r²SCAN", "program": "dft", "known_error": "These runs use the DFT code's usual PAW data, as the ground state did."}, "notes": ["The gradients are for atoms at rest. Vzz is the tensor's principal value of largest size. A coupling is the size of eQVzz/h, for the isotope's tabulated quadrupole moment Q (Stone, IAEA, INDC(NDS)-0833, 2021). A site's number counts its element's sites in the structure's order.", "Spin–orbit coupling is left out, which can move the gradients at and beside Ir and Os. In our tests it moved some heavy elements' by next to nothing, and Bi's in Bi₂Se₃ by over half.", "The gradients are those of the magnetic state, whose order, uneven filling of the orbitals or slight distortion can give a site a gradient or an asymmetry that the structure's symmetry forbids. Where it makes a site's atoms differ, the largest is given. An NQR line leaves out the hyperfine field of that order, which would split it.", "The gradient at Os depends on how its open d shell is filled, which spin–orbit coupling, left out here, can change. In our tests on four salts of Fe with nearly degenerate d orbitals, the splittings were mostly 1.6 to 3 times too large.", "The remaining notes are on the crystal's structure and ground state.", "Without a U, r²SCAN can turn an insulating oxide or halide with moments into a metal.", "The magnetic orders were compared without spin–orbit coupling, which is strong on Os, and can change which is lowest.", "r²SCAN can give a metal moments that are too large, or that the real one lacks, and can choose the wrong order."], "caution": "Some of these results are doubtful; see the notes after them.", "values": {"sites": {"K": {"Vzz_1e21_V_per_m2": -0.47, "asymmetry": 0.94, "isotope": "39K", "quadrupole_coupling_size_MHz": 0.688, "highest_NQR_line_MHz": 0.391}, "Ir": {"Vzz_1e21_V_per_m2": -14.1, "asymmetry": 0.09, "Vzz_axis": "at 58° to its shortest bond (to O)", "isotope": "191Ir", "quadrupole_coupling_size_MHz": 278, "highest_NQR_line_MHz": 139}, "Os1": {"Vzz_1e21_V_per_m2": -13.3, "asymmetry": 0.71, "isotope": "189Os", "quadrupole_coupling_size_MHz": 276, "highest_NQR_line_MHz": 149}, "Os2": {"Vzz_1e21_V_per_m2": -14.7, "asymmetry": 0.96, "isotope": "189Os", "quadrupole_coupling_size_MHz": 305, "highest_NQR_line_MHz": 174}, "O1": {"Vzz_1e21_V_per_m2": 6.85, "asymmetry": 0.58, "isotope": "17O", "quadrupole_coupling_size_MHz": 4.24, "highest_NQR_line_MHz": 1.2}, "O2": {"Vzz_1e21_V_per_m2": 7.82, "asymmetry": 0.2, "isotope": "17O", "quadrupole_coupling_size_MHz": 4.84, "highest_NQR_line_MHz": 1.44}, "O3": {"Vzz_1e21_V_per_m2": 6.29, "asymmetry": 0.18, "isotope": "17O", "quadrupole_coupling_size_MHz": 3.89, "highest_NQR_line_MHz": 1.16}, "O4": {"Vzz_1e21_V_per_m2": 6.99, "asymmetry": 0.56, "isotope": "17O", "quadrupole_coupling_size_MHz": 4.33, "highest_NQR_line_MHz": 1.23}, "O5": {"Vzz_1e21_V_per_m2": 6.27, "asymmetry": 0.8, "isotope": "17O", "quadrupole_coupling_size_MHz": 3.88, "highest_NQR_line_MHz": 1.06}, "O6": {"Vzz_1e21_V_per_m2": 7.26, "asymmetry": 0.11, "isotope": "17O", "quadrupole_coupling_size_MHz": 4.5, "highest_NQR_line_MHz": 1.35}}}, "structure": {"cell": {"a": 12.228, "b": 7.186, "c": 7.1, "beta": 124.63}, "sites": [["K", "4c", 0.1241, 0, 0.3719], ["Ir", "2a", 0, 0.4519, 0], ["Os", "2b", 0, 0.4501, 0.5], ["Os", "4c", 0.2497, 0.7024, 0.0021], ["O", "4c", 0.0714, 0.4463, 0.3266], ["O", "4c", 0.1214, 0.2504, 0.6792], ["O", "4c", 0.1244, 0.6331, 0.6925], ["O", "4c", 0.1267, 0.2511, 0.0683], ["O", "4c", 0.129, 0.6459, 0.0738], ["O", "4c", 0.1854, 0.9497, 0.9348]], "relaxed_in": "r²SCAN", "starting_structure": "a calculated one from the Alexandria database"}, "ground_state": {"method": "r²SCAN", "program": "dft", "energy_above_hull_meV_per_atom": 39, "magnetic_order": "antiferromagnetic"}, "notes_on_the_results": {"notes": ["By Löwdin's projections in the DFT code, Ir's d orbitals hold 6.92 electrons, and dxy + dx²−y² − (dxz + dyz)/2 − dz² is −0.24, with z along the axis of Vzz. These counts move charge from anions to cations, so they compare only between sites with like neighbours, and to about 0.03 electron. A positive imbalance makes Vzz more positive, but uneven p orbitals, which aren't counted, often outweigh it.", "The gradient at Ir is less sure than the known error says.", "At K, Os1, Os2, O1, O2, O3, O4, O5 and O6, a coarser mesh of k-points may change the gradient by up to a quarter, or by 0.04 × 10²¹ V/m² where it is small.", "We haven't compared a gradient at Os1 and Os2 with measurement, so the known error doesn't cover it.", "Where the asymmetry is near 1, Vzz's sign and axis say little.", "The remaining notes are on the crystal's structure and ground state.", "The crystal's relaxation began in space group R-3m with 18 atoms in the primitive cell, and didn't keep that symmetry.", "Against the structure on which the magnetic orders were first compared, the lowest one's relaxation shifts atoms by up to 0.34 Å."]}, "run_times": {"this_property": ["r²SCAN single point with electric field gradients (36 atoms, 200 k-points, spin-polarised): 2.1 min on 16 vCPUs (Intel Xeon).", "r²SCAN single point with electric field gradients on a coarser k-mesh as a check (36 atoms, 96 k-points, spin-polarised): 2.7 min on 16 vCPUs (Intel Xeon).", "r²SCAN single point (36 atoms, 216 k-points, spin-polarised): 13 min on 16 vCPUs (Intel Xeon).", "Together these used 4.8 vCPU-hours."]}}